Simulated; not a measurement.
{"formula": "Ti2CrCo", "space_group": "Fm-3m", "property": "plasma frequency and Fermi velocity", "method": {"name": "r²SCAN", "program": "The DFT code and BoltzTraP2 26.3.1", "known_error": "In our tests on 28 metals, its plasma frequencies missed the measured ones by 13% in the median and were mostly too high, most of all in the magnets Fe and FeSn, at 1.7 and 2.6 times the measured."}, "notes": ["BoltzTraP2 interpolated the bands from 288 irreducible k-points. The sums over the Fermi surface are at 300 K, without spin–orbit coupling. The plasma frequency is Drude's, unscreened. All electrons are taken to have one mean free path λ, which isn't calculated. Correlations that make electrons heavier are left out.", "These are the figures of the magnetic order that is given, and can change much with that order.", "The remaining notes are on the crystal's structure and ground state.", "r²SCAN puts the magnetic metals Cr, Fe and Co too low in energy beside many of their compounds, so one that has been made can seem unstable, most of all where that element is among its competing phases.", "r²SCAN can give a metal moments that are too large, or that the real one lacks, and can choose the wrong order."], "values": {"plasma_frequency_eV": 4.94, "rms_fermi_velocity_1e5_m_per_s": 3.64, "resistivity_times_mean_free_path_1e-16_ohm_m2": 7.69, "spin_polarisation_of_current_percent": 5}, "structure": {"cell": {"a": 6.084}, "sites": [["Ti", "8c", 0.25, 0.25, 0.25], ["Cr", "4a", 0, 0, 0], ["Co", "4b", 0.5, 0.5, 0.5]], "relaxed_in": "r²SCAN", "starting_structure": "a calculated one from the Alexandria database"}, "ground_state": {"method": "r²SCAN", "program": "dft", "energy_above_hull_meV_per_atom": 99, "magnetic_order": "ferrimagnetic"}, "notes_on_the_results": {"notes": ["The mean plasma frequency is 3.58 eV for the majority spin and 3.41 eV for the minority spin, which add in squares. In these sums the two spins have 0.35 and 0.65 states per eV and atom, with root-mean-square velocities of 4.46 and 3.11 × 10⁵ m/s. With one relaxation time, the current's spin polarisation is 5%, in favour of the majority spin."]}, "run_times": {"this_property": ["r²SCAN single point with band energies, 3 runs (4 atoms, 16×16×16 k-mesh, spin-polarised): from 10 s (bands at 320 k-points) to 17 s (bands at 126 k-points) on 16 vCPUs (Intel Xeon), summing to 43 s.", "BoltzTraP2, band interpolation and Boltzmann transport, 2 runs (4 atoms): 7 s (8 bands, 126 irreducible k-points) and 9 s (9 bands, 288 irreducible k-points) on 4 vCPUs (AMD EPYC).", "Together these used 13 vCPU-minutes."]}}